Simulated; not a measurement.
{"material": "amorphous BNbO₄ on Si", "family": "amorphous insulators on silicon, germanium and other cubic channels", "design": {"channel": "Si", "host": "B", "guest": "Nb", "share": 0.5, "nitrogen": 0}, "what": "one cell of amorphous BNbO₄", "formula": "Nb18B18O72", "method": "Quenched from the melt with the learned potential PET-MAD, which also gave the vibrations, and relaxed with its cell in r²SCAN (our DFT code). The gap with vibrations is from one snapshot, so its difference from the gap at rest is noisy. A gap is at Γ. It passes over one filled level for every 20 anions, and up to as many empty ones that are spread over fewer than ten atoms. Our DFT code is version 0.2.0, and VASP is version 6.6.1, in our patched build r10. PET-MAD gives forces in two ways, as the gradient of its energy and by a quicker direct prediction, which needn't agree with it. This cell was quenched with the gradient, and the glasses in the method's own check against measurements with the direct forces. The optical permittivity is from r²SCAN in VASP.", "check_against_measurements": {"summary": "This method failed its check, against internal photoemission from one group on 12 channels and photoemission from seven groups on silicon. Between channels, a change in the insulator's conduction edge over the channel's valence edge was 0.68 eV off (root mean square), where 0.5 was allowed and predicting no change gives 0.70. A change of insulator was 0.69 eV off for electrons, against 0.64, and 0.87 for holes, against 0.92. Without silica, both were about twice as far off as predicting no change. Against internal photoemission, the conduction edges of insulators other than silica lay 0.5 eV too low on silicon, on average, and 0.5 eV too high on germanium. Barriers for holes were 0.7 eV too high on average, and Al₂O₃'s and HfO₂'s on silicon 0.9 to 2.3 eV too high. Nine of the alloy channels weren't compared, SiGe among them. The channel's gap, which the barrier for electrons subtracts, is unchecked, as are the density, the permittivity and the bonds.", "properties": {}}, "caveats": ["By our own rule, a cell is partly crystallised if its cations' strongest Bragg peak is over half a perfect crystal's. Glassy ones have 0.15 to 0.4 of it, and some lie between.", "The hybrid's gaps of these glasses can miss those of real films by about 2 eV either way. Silica's is 9.9 eV against a measured 8.9 (Afanas'ev and Stesmans, 2000)."], "quench_ps": 13.8, "partly_crystallised": false, "density_g_cm3": 3.039, "optical_permittivity_zz": 3.068, "gap_ev": {"r2scan": 3.418, "hse06": 4.488, "dielectric_dependent_pbe0": 5.968, "dielectric_dependent_pbe0_with_vibrations": 5.576}, "cations": {"B": {"anions_around": 3.056, "median_bond_angstrom": 1.373}, "Nb": {"anions_around": 5.111, "median_bond_angstrom": 1.911}}, "largest_force_left_ev_angstrom": 0.051, "structure_from_learned_potential": {"lattice_angstrom": [[11.874, 0.0, 0.0], [0.0, 11.874, 0.0], [0.0, 0.0, 11.874]], "sites_fractional": [["Nb", 0.1328, 0.7089, 0.4372], ["B", 0.5907, 0.44, 0.3948], ["Nb", 0.1201, 0.1548, 0.6864], ["O", 0.1581, 0.1792, 0.3553], ["B", 0.7086, 0.0227, 0.6421], ["O", 0.8086, 0.6276, 0.5065], ["B", 0.6595, 0.1431, 0.8222], ["O", 0.9596, 0.1737, 0.3949], ["O", 0.487, 0.6537, 0.3981], ["O", 0.8654, 0.6648, 0.316], ["O", 0.8391, 0.666, 0.8933], ["Nb", 0.8679, 0.3006, 0.7502], ["O", 0.3957, 0.3044, 0.7843], ["O", 0.5477, 0.7698, 0.6318], ["O", 0.6139, 0.6045, 0.9165], ["O", 0.7178, 0.8493, 0.9969], ["O", 0.0992, 0.0964, 0.9995], ["O", 0.1125, 0.0346, 0.5774], ["B", 0.1722, 0.9547, 0.5174], ["Nb", 0.8284, 0.206, 0.4823], ["B", 0.7102, 0.5697, 0.5037], ["B", 0.6461, 0.8284, 0.6549], ["O", 0.9756, 0.1824, 0.7523], ["O", 0.7201, 0.2393, 0.3952], ["Nb", 0.7028, 0.7363, 0.8894], ["O", 0.1595, 0.7626, 0.2984], ["O", 0.2091, 0.0592, 0.7805], ["B", 0.6427, 0.4033, 0.1932], ["Nb", 0.2426, 0.2613, 0.4916], ["O", 0.2798, 0.4054, 0.5024], ["O", 0.363, 0.2054, 0.3854], ["O", 0.5456, 0.192, 0.8048], ["O", 0.2519, 0.9906, 0.4364], ["O", 0.1502, 0.8902, 0.0889], ["O", 0.9658, 0.768, 0.1737], ["Nb", 0.9553, 0.107, 0.0881], ["O", 0.676, 0.052, 0.7459], ["Nb", 0.118, 0.7227, 0.1241], ["O", 0.3311, 0.5129, 0.2933], ["Nb", 0.3195, 0.0733, 0.3206], ["Nb", 0.726, 0.0069, 0.0471], ["O", 0.6274, 0.7109, 0.2692], ["O", 0.1227, 0.4739, 0.8988], ["O", 0.6207, 0.901, 0.3194], ["O", 0.0865, 0.5541, 0.382], ["Nb", 0.2248, 0.0095, 0.0284], ["Nb", 0.373, 0.5348, 0.4296], ["O", 0.529, 0.8077, 0.8749], ["O", 0.9741, 0.7262, 0.4724], ["O", 0.283, 0.532, 0.7274], ["O", 0.8879, 0.9995, 0.9957], ["Nb", 0.5149, 0.4975, 0.9821], ["O", 0.5926, 0.4137, 0.0888], ["O", 0.5011, 0.4326, 0.4632], ["O", 0.3108, 0.8982, 0.9332], ["O", 0.1912, 0.2765, 0.7897], ["O", 0.0674, 0.6852, 0.9786], ["O", 0.9089, 0.5054, 0.0407], ["O", 0.7426, 0.2352, 0.8114], ["O", 0.0308, 0.0914, 0.2292], ["O", 0.779, 0.088, 0.5765], ["B", 0.5076, 0.302, 0.8161], ["O", 0.2784, 0.7008, 0.102], ["O", 0.5964, 0.9956, 0.1456], ["B", 0.05, 0.1492, 0.3282], ["Nb", 0.9032, 0.3959, 0.1375], ["B", 0.3491, 0.6229, 0.6979], ["O", 0.9404, 0.2624, 0.0547], ["O", 0.9094, 0.4301, 0.8171], ["O", 0.4249, 0.9977, 0.7468], ["O", 0.6342, 0.5931, 0.5881], ["O", 0.6716, 0.9229, 0.5967], ["O", 0.2781, 0.0688, 0.1662], ["B", 0.8765, 0.7529, 0.2403], ["Nb", 0.4003, 0.8539, 0.8152], ["B", 0.3844, 0.6813, 0.1371], ["O", 0.3417, 0.1218, 0.9416], ["O", 0.6919, 0.4893, 0.4241], ["O", 0.8419, 0.3242, 0.5957], ["O", 0.443, 0.5981, 0.6343], ["O", 0.3602, 0.451, 0.9463], ["O", 0.4312, 0.7379, 0.2263], ["O", 0.7137, 0.7918, 0.7405], ["O", 0.7875, 0.8298, 0.2355], ["O", 0.577, 0.4071, 0.284], ["O", 0.0998, 0.2643, 0.5663], ["B", 0.6807, 0.8117, 0.2747], ["B", 0.067, 0.5181, 0.278], ["B", 0.8838, 0.6707, 0.4313], ["Nb", 0.3531, 0.1375, 0.7915], ["O", 0.0994, 0.5748, 0.1832], ["O", 0.0049, 0.4185, 0.2574], ["O", 0.5588, 0.3912, 0.8604], ["O", 0.3305, 0.7271, 0.7428], ["O", 0.4624, 0.0146, 0.2942], ["O", 0.6686, 0.0968, 0.9376], ["B", 0.514, 0.7008, 0.2991], ["B", 0.543, 0.6545, 0.6145], ["O", 0.8031, 0.1039, 0.1519], ["O", 0.1577, 0.8448, 0.5301], ["B", 0.5615, 0.9717, 0.2522], ["O", 0.7568, 0.3867, 0.196], ["Nb", 0.2511, 0.4199, 0.8347], ["Nb", 0.989, 0.5835, 0.8771], ["O", 0.2629, 0.6373, 0.4973], ["O", 0.4528, 0.6083, 0.0772], ["O", 0.2933, 0.18, 0.6185], ["O", 0.0243, 0.6334, 0.7475]]}, "structure_after_r2scan": {"lattice_angstrom": [[11.777, -0.054, 0.115], [-0.054, 11.787, -0.263], [0.115, -0.263, 11.89]], "sites_fractional": [["Nb", 0.1387, 0.7071, 0.4429], ["B", 0.5923, 0.4299, 0.3865], ["Nb", 0.1124, 0.1497, 0.6851], ["O", 0.1478, 0.1923, 0.3541], ["B", 0.7157, 0.0166, 0.6402], ["O", 0.8173, 0.6124, 0.5075], ["B", 0.6553, 0.1413, 0.8214], ["O", 0.9456, 0.192, 0.3865], ["O", 0.4905, 0.6502, 0.4059], ["O", 0.8664, 0.6677, 0.322], ["O", 0.8406, 0.6674, 0.895], ["Nb", 0.8621, 0.3017, 0.7542], ["O", 0.3981, 0.3072, 0.7699], ["O", 0.5573, 0.7608, 0.6296], ["O", 0.6089, 0.6084, 0.9158], ["O", 0.7134, 0.8496, 0.0019], ["O", 0.0961, 0.0833, 0.9917], ["O", 0.0953, 0.0369, 0.5663], ["B", 0.1633, 0.9584, 0.5072], ["Nb", 0.8152, 0.2078, 0.4834], ["B", 0.7161, 0.5566, 0.5012], ["B", 0.657, 0.8194, 0.6544], ["O", 0.9699, 0.1835, 0.7578], ["O", 0.6961, 0.2328, 0.4097], ["Nb", 0.7042, 0.7369, 0.8883], ["O", 0.1672, 0.7587, 0.3053], ["O", 0.2037, 0.0542, 0.7672], ["B", 0.6473, 0.3966, 0.1848], ["Nb", 0.2293, 0.2663, 0.4954], ["O", 0.2784, 0.4084, 0.5135], ["O", 0.3573, 0.2108, 0.3877], ["O", 0.5427, 0.1902, 0.7975], ["O", 0.2317, 0.9952, 0.4183], ["O", 0.1618, 0.8947, 0.104], ["O", 0.9731, 0.7711, 0.1859], ["Nb", 0.9507, 0.1113, 0.0774], ["O", 0.6788, 0.0485, 0.7441], ["Nb", 0.1253, 0.7248, 0.1323], ["O", 0.3302, 0.5074, 0.2974], ["Nb", 0.3122, 0.0817, 0.3147], ["Nb", 0.7167, 0.0128, 0.0432], ["O", 0.6318, 0.7192, 0.2828], ["O", 0.1224, 0.4706, 0.9015], ["O", 0.6213, 0.9149, 0.3219], ["O", 0.0905, 0.5519, 0.3802], ["Nb", 0.2267, 0.0105, 0.0302], ["Nb", 0.3743, 0.5298, 0.433], ["O", 0.5346, 0.8158, 0.8653], ["O", 0.9785, 0.7248, 0.4788], ["O", 0.2857, 0.5303, 0.7353], ["O", 0.8784, 0.0015, 0.9854], ["Nb", 0.5194, 0.4945, 0.9826], ["O", 0.6043, 0.4099, 0.0792], ["O", 0.5014, 0.4257, 0.456], ["O", 0.3151, 0.9027, 0.9341], ["O", 0.1963, 0.2685, 0.7931], ["O", 0.0729, 0.6885, 0.9857], ["O", 0.9087, 0.5142, 0.0466], ["O", 0.7388, 0.2351, 0.8205], ["O", 0.0237, 0.1073, 0.2195], ["O", 0.7838, 0.0842, 0.5746], ["B", 0.5085, 0.3022, 0.8063], ["O", 0.2871, 0.7019, 0.1075], ["O", 0.5903, 0.9973, 0.147], ["B", 0.0393, 0.1651, 0.3219], ["Nb", 0.907, 0.3976, 0.1307], ["B", 0.3515, 0.6194, 0.6996], ["O", 0.9421, 0.2646, 0.038], ["O", 0.9048, 0.4335, 0.8235], ["O", 0.4208, 0.9964, 0.7379], ["O", 0.6386, 0.5788, 0.5868], ["O", 0.6857, 0.9116, 0.5954], ["O", 0.2813, 0.0921, 0.1593], ["B", 0.8811, 0.7575, 0.2521], ["Nb", 0.4038, 0.8578, 0.81], ["B", 0.3901, 0.6784, 0.1477], ["O", 0.3349, 0.1301, 0.9315], ["O", 0.6957, 0.4785, 0.416], ["O", 0.8304, 0.325, 0.6023], ["O", 0.4462, 0.5902, 0.6349], ["O", 0.3628, 0.4457, 0.9497], ["O", 0.4347, 0.7359, 0.2393], ["O", 0.7232, 0.7855, 0.7393], ["O", 0.7946, 0.8369, 0.2512], ["O", 0.5764, 0.3997, 0.2739], ["O", 0.0892, 0.2702, 0.5776], ["B", 0.6845, 0.8219, 0.2853], ["B", 0.072, 0.5165, 0.2743], ["B", 0.8887, 0.6664, 0.4355], ["Nb", 0.3476, 0.1408, 0.7831], ["O", 0.1052, 0.5745, 0.182], ["O", 0.0089, 0.416, 0.25], ["O", 0.5619, 0.3924, 0.8524], ["O", 0.3331, 0.7273, 0.7408], ["O", 0.453, 0.013, 0.2951], ["O", 0.6539, 0.0964, 0.936], ["B", 0.5178, 0.7016, 0.3103], ["B", 0.5484, 0.6445, 0.6136], ["O", 0.7976, 0.1135, 0.1453], ["O", 0.1654, 0.8498, 0.5316], ["B", 0.5564, 0.9756, 0.2541], ["O", 0.7612, 0.3781, 0.1923], ["Nb", 0.2542, 0.4174, 0.8379], ["Nb", 0.9926, 0.5849, 0.8823], ["O", 0.2652, 0.6364, 0.5065], ["O", 0.4587, 0.5997, 0.0903], ["O", 0.2832, 0.176, 0.6094], ["O", 0.0348, 0.63, 0.7541]]}, "run_times": ["r²SCAN and HSE06 on the channel's crystal in our DFT code (8 atoms): 26 s on 16 vCPUs (Intel Xeon).", "melt and quench of the insulator on the channel with PET-MAD, 10 runs (224 atoms): 628 to 1,388 s each on 16 vCPUs (AMD EPYC, Intel Xeon).", "r²SCAN relaxation of the stack in our DFT code, 10 runs (224 atoms): 188 to 330 s each on 16 vCPUs (Intel Xeon).", "melt, quench and vibrations of the glass with PET-MAD, on its energy's gradient, 6 runs (108 atoms): 3,241 to 3,745 s each on 4 vCPUs (AMD EPYC).", "r²SCAN relaxation of the glass in our DFT code, 6 runs (108 atoms): 176 to 920 s each on 16 vCPUs (AMD EPYC, Intel Xeon).", "levels of the glass in our DFT code, once with HSE06 and twice with dielectric-dependent PBE0, 6 runs (108 atoms): 249 to 489 s each on 16 vCPUs (AMD EPYC, Intel Xeon)."]}